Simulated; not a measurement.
{"formula": "La4SbP3", "space_group": "Pmmm", "property": "plasma frequency and Fermi velocity", "method": {"name": "r²SCAN+rVV10", "program": "The DFT code and BoltzTraP2 26.3.1", "known_error": "In our tests on 28 metals, its plasma frequencies missed the measured ones by 13% in the median and were mostly too high, most of all in the magnets Fe and FeSn, at 1.7 and 2.6 times the measured."}, "notes": ["BoltzTraP2 interpolated the bands from 2640 irreducible k-points. The sums over the Fermi surface are at 300 K, without spin–orbit coupling. The plasma frequency is Drude's, unscreened. All electrons are taken to have one mean free path λ, which isn't calculated. Correlations that make electrons heavier are left out."], "caution": "Some of these results are doubtful; see the notes after them.", "values": {"plasma_frequency_eV": 0.56, "rms_fermi_velocity_1e5_m_per_s": 3.17, "resistivity_times_mean_free_path_1e-16_ohm_m2": 530, "lowest_plasma_frequency_eV": 0.54, "highest_plasma_frequency_eV": 0.6, "resistivity_times_mean_free_path_along_best_axis_1e-16_ohm_m2": 512, "resistivity_times_mean_free_path_along_worst_axis_1e-16_ohm_m2": 556}, "structure": {"cell": {"a": 4.346, "b": 6.196, "c": 8.754}, "sites": [["La", "1a", 0, 0, 0], ["La", "1c", 0, 0, 0.5], ["La", "2t", 0.5, 0.5, 0.2664], ["Sb", "1e", 0, 0.5, 0], ["P", "1g", 0, 0.5, 0.5], ["P", "2s", 0.5, 0, 0.2536]], "relaxed_in": "r²SCAN+rVV10", "starting_structure": "a calculated one from the Alexandria database"}, "ground_state": {"method": "r²SCAN+rVV10", "program": "dft", "energy_above_hull_meV_per_atom": 46, "magnetic_order": "none"}, "notes_on_the_results": {"notes": ["The plasma frequency is 0.60 eV along b, 0.54 along c and 0.54 along a, with a root mean square of 0.56. On their own k-mesh, these sums have 0.035 states per eV and atom at the Fermi level.", "The resistivity times λ is 512 × 10⁻¹⁶ Ω m² along b, 524 along a and 556 along c, with a harmonic mean of 530.", "In this method it has few carriers, whose number rests on a slight overlap of the bands, so these figures are only rough.", "The remaining notes are on the crystal's structure and ground state.", "The ground state's bands, in r²SCAN+rVV10, touch or overlap only slightly, and that functional can close a real gap."]}, "run_times": {"this_property": ["r²SCAN+rVV10 single point with band energies, 10 runs (8 atoms, 210 k-points): from 9 s (bands at 69 k-points) to 28 s (bands at 1,320 k-points) on 16 vCPUs (AMD EPYC), summing to 2.9 min.", "BoltzTraP2, band interpolation and Boltzmann transport, 5 runs (8 atoms, 7 bands): from 4 s (69 irreducible k-points) to 47 s (2,640 irreducible k-points) on 4 vCPUs (AMD EPYC), summing to 67 s.", "Together these used 50 vCPU-minutes."]}}